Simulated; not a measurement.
{"formula": "Ca(AsF3)(AsF6)2", "space_group": "P2_12_12_1", "property": "Bader charges", "method": {"name": "r²SCAN, with Bader's analysis of the density", "program": "our DFT code", "known_error": "In our tests on over 100 crystals, our DFT code's and VASP's mean charges of an element differed by 0.01 e in the median, and by about 0.3 e at most, in perchlorates, where our DFT code's match a calculation with all the electrons."}, "notes": ["Sites are numbered by element in the order of the structure's list, and are given only where an element's atoms differ by 0.05 e or more.", "A Bader charge is not an oxidation state: in a salt it's usually smaller, and in an alloy it also counts how the atoms share the space.", "Our own script averages the atoms' charges, and gives any maximum of the density on a bond between two like atoms of a non-metal or metalloid to those atoms.", "The remaining notes are on the crystal's structure and ground state.", "The gap of a halide in r²SCAN is typically 25 to 35% too narrow, by our tests."], "caution": "The crystal's structure or ground state is in some doubt; see the notes after the results.", "values": {"mean_charges_e": {"Ca": 1.76, "As": 2.9, "F": -0.7}, "charges_of_unlike_sites_e": {"As1": 2.12, "As2": 3.28, "As3": 3.28, "F1": -0.71, "F2": -0.71, "F3": -0.72, "F4": -0.69, "F5": -0.72, "F6": -0.66, "F7": -0.67, "F8": -0.72, "F9": -0.67, "F10": -0.72, "F11": -0.72, "F12": -0.72, "F13": -0.67, "F14": -0.68, "F15": -0.67}, "mean_basin_volumes_Å3": {"Ca": 11.6, "As": 9.0, "F": 14.9}}, "structure": {"cell": {"a": 9.866, "b": 10.415, "c": 11.074}, "sites": [["Ca", "4a", 0.0014, 0.1338, 0.369], ["As", "4a", 0.0347, 0.2595, 0.0185], ["As", "4a", 0.2462, 0.5587, 0.8482], ["As", "4a", 0.2431, 0.0631, 0.6499], ["F", "4a", 0.0217, 0.708, 0.3377], ["F", "4a", 0.0175, 0.9172, 0.4469], ["F", "4a", 0.1394, 0.144, 0.5445], ["F", "4a", 0.1644, 0.4127, 0.8573], ["F", "4a", 0.1527, 0.6197, 0.9714], ["F", "4a", 0.1272, 0.6162, 0.751], ["F", "4a", 0.1241, 0.947, 0.6731], ["F", "4a", 0.1465, 0.0146, 0.2519], ["F", "4a", 0.1812, 0.1558, 0.7644], ["F", "4a", 0.1296, 0.8193, 0.1268], ["F", "4a", 0.1674, 0.2928, 0.3374], ["F", "4a", 0.1566, 0.5003, 0.2263], ["F", "4a", 0.1312, 0.4911, 0.4475], ["F", "4a", 0.1847, 0.0215, 0.0323], ["F", "4a", 0.1975, 0.2827, 0.0679]], "relaxed_in": "r²SCAN", "starting_structure": "a calculated one from the Materials Project"}, "ground_state": {"method": "r²SCAN", "program": "our DFT code", "energy_above_hull_meV_per_atom": 0, "magnetic_order": "none"}, "notes_on_the_results": {"notes": ["The basins leave out 8% of the cell, where the density is under 0.001 electrons per bohr³.", "The remaining notes are on the crystal's structure and ground state.", "The crystal's relaxation moved far from the starting structure."]}, "run_times": {"this_property": ["Our DFT code, r²SCAN single point with Bader charges (76 atoms, 36 k-points): 70 s on 16 vCPUs (Intel Xeon)."]}}